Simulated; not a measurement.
{"formula": "LaV3O9", "space_group": "C222_1", "property": "band gap under pressure", "method": {"name": "r²SCAN, from cells of slightly less and more volume with the shape and atoms relaxed, at 0 K", "program": "dft", "known_error": "In our tests of r²SCAN on nine mostly stiff crystals without moments, the gap's dE/d ln V was on average 1.0 eV from the measured one and its dE/dP 7 meV per GPa, though a soft crystal's error per GPa can be many times that."}, "notes": ["The remaining notes are on the crystal's structure and ground state.", "In our tests on thirteen oxides of pentavalent V, the gap in r²SCAN was from 13% narrower than the measured one to 30% wider, and more often wider."], "caution": "Some of these results are doubtful; see the notes after them.", "structure": {"cell": {"a": 9.054, "b": 11.967, "c": 7.758}, "sites": [["La", "4a", 0.1125, 0, 0], ["V", "4a", 0.7482, 0, 0], ["V", "8c", 0.02, 0.3226, 0.4645], ["O", "4b", 0, 0.3672, 0.25], ["O", "8c", 0.0053, 0.186, 0.4776], ["O", "8c", 0.1349, 0.3883, 0.9361], ["O", "8c", 0.1414, 0.0221, 0.6696], ["O", "8c", 0.1799, 0.3704, 0.537]], "relaxed_in": "r²SCAN", "starting_structure": "a calculated one from the Alexandria database"}, "values": {"gap_slope_with_pressure_meV_per_GPa": 6.5, "gap_slope_with_log_volume_eV": -0.24, "least_direct_gap_slope_with_log_volume_eV": -0.49, "hydrostatic_bulk_modulus_GPa": 36.7}, "ground_state": {"method": "r²SCAN", "program": "dft", "energy_above_hull_meV_per_atom": 34, "band_gap_eV": 2.97, "magnetic_order": "none"}, "notes_on_the_results": {"notes": ["With 2% less and more volume (steps of 0.02 in ln V), and the shape and atoms relaxed, the pressure changes by +0.77 and −0.70 GPa, which is a bulk modulus of 36.7 GPa. Each 1% of volume changes a by 0.12%, b by 0.40% and c by 0.48%.", "The r²SCAN gap changes by +5 meV when squeezed and by −5 meV when stretched, so dE/d ln V is −0.24 eV and dE/dP is 6.5 meV per GPa.", "The least direct gap changes by +9 meV when squeezed and by −11 meV when stretched, so its dE/d ln V is −0.49 eV and its dE/dP is 13.3 meV per GPa.", "A slope of under 1 eV in the volume is within the method's error, so even its sign is unsure.", "The remaining notes are on the crystal's structure and ground state.", "Another structure of this formula, one from the Materials Project in space group P2_1/m, lies 19 meV per atom below the crystal."]}, "run_times": {"this_property": ["r²SCAN relaxation in a fixed cell, 8 runs (26 atoms, 96 k-points): from 19 s (2 steps) to 45 s (5 steps) on 16 vCPUs (AMD EPYC), summing to 5.0 min.", "r²SCAN single point with band energies, 3 runs (26 atoms, 3×3×3 k-mesh, bands at 26 k-points): 11 to 13 s each on 16 vCPUs (AMD EPYC), summing to 37 s.", "Together these used 90 vCPU-minutes."]}}